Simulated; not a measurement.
{"formula": "La3Ru2Sn7", "space_group": "Cmmm", "property": "orbital make-up of the electronic states", "method": {"name": "r²SCAN, with Löwdin's projections of the states", "program": "our DFT code", "known_error": "In our tests on 61 crystals, our DFT code and VASP agreed within 0.05 eV on a centre and 1 point on a share nine times in ten, but another choice of orbitals often changes a share by 10 to 60% of itself, and typically moves a centre by 0.1 eV, or by 0.3 for an early metal's d and 0.7 for a metal's p."}, "notes": ["Our DFT code projects the states on free atoms' orbitals, made orthogonal by Löwdin's method, and our own script averages over energy, so counts and shares are approximate.", "A shell's centre is the mean energy of the middle 80% of its filled states, over all its element's atoms, and its marks are the means around their 10% and 90% points. Its count includes its share of the bonds, so a formally empty shell has one too.", "Energies are from the Fermi level, and states are counted down to −12 eV, or −17 for La 5d, Sn 5s and Sn 5p. A shell may have gaps between its marks, so its centre is a mean and needn't be a level. Weight in a distant band can pull a mark far out, and the centre too.", "Densities of states are of both spins, and are converged to about 5%, except beside narrow peaks and in dips. Those at the Fermi level are averaged over about 0.1 eV, so beside a steep edge they take in its tail.", "The rest of the states lies in shells that aren't named, such as most elements' outer s, or in no orbital, as between the atoms. Most metals' empty p shells aren't projected on, so their neighbours' counts and shares take in part of that weight.", "The d shell of La is wide enough to take in part of the neighbours' states, so its weight in the filled states and at the Fermi level can be too high.", "The f shell of La is empty in the free atom, so its count is mixed in from other states, and its weight in the filled states and at the Fermi level depends much on the projection.", "These states are calculated without spin–orbit coupling, which would split Sn 5p."], "values": {"filled_shells": {"La 5d": {"electrons_per_atom": 2.2, "centre_eV": -2.27, "lower_mark_eV": -7.2, "upper_mark_eV": -0.4}, "La 4f": {"electrons_per_atom": 0.2, "centre_eV": -1.35, "lower_mark_eV": -4.6, "upper_mark_eV": -0.2}, "Ru 4d": {"electrons_per_atom": 7.6, "centre_eV": -2.13, "lower_mark_eV": -4.0, "upper_mark_eV": -0.7}, "Sn 5s": {"electrons_per_atom": 1.4, "centre_eV": -7.42, "lower_mark_eV": -9.2, "upper_mark_eV": -3.8}, "Sn 5p": {"electrons_per_atom": 2.5, "centre_eV": -2.64, "lower_mark_eV": -6.1, "upper_mark_eV": -0.7}}, "states_at_the_fermi_level_per_eV_per_atom": 0.56, "mean_states_per_eV_per_atom_in_ranges_from_the_fermi_level": {"−1.5 to 0 eV": 0.73, "−0.3 to 0 eV": 0.55, "0 to 0.3 eV": 0.62, "0 to 1.5 eV": 0.5}, "shares_at_the_fermi_level_percent": {"Sn 5p": 33, "La 5d": 25, "Ru 4d": 25, "Sn 5s": 6, "La 4f": 5, "the rest": 4}, "states_at_the_fermi_level_per_eV_per_atom_of_its_element": {"La 5d": 0.57, "La 4f": 0.12, "Ru 4d": 0.84, "Sn 5s": 0.058, "Sn 5p": 0.32}}, "structure": {"cell": {"a": 4.722, "b": 27.978, "c": 4.711}, "sites": [["La", "2a", 0, 0, 0], ["La", "4j", 0, 0.3169, 0.5], ["Ru", "4i", 0, 0.1267, 0], ["Sn", "2c", 0.5, 0, 0.5], ["Sn", "4i", 0, 0.2187, 0], ["Sn", "4i", 0, 0.4126, 0], ["Sn", "4j", 0, 0.0874, 0.5]], "relaxed_in": "r²SCAN", "starting_structure": "a calculated one from the Alexandria database"}, "ground_state": {"method": "r²SCAN", "program": "our DFT code", "energy_above_hull_meV_per_atom": 20, "magnetic_order": "none"}, "notes_on_the_results": {"notes": ["Within 1.5 eV of the Fermi level the density of states, per eV and atom and averaged over about 0.1 eV, is highest (0.95) at −1.25 eV. Within 1.5 eV of the Fermi level it is lowest (0.29) at +0.90 eV.", "The remaining notes are on the crystal's structure and ground state.", "The crystal's relaxation began in space group P2/m with 12 atoms in the primitive cell, and ended within 0.03 Å of the higher symmetry of space group Cmmm."]}, "run_times": {"this_property": ["Our DFT code, r²SCAN single point with density of states (12 atoms, 192 k-points, 980-point k-mesh for the density of states): 55 s on 16 vCPUs (AMD EPYC)."]}}